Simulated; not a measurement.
{"formula": "YSc3Hf2N6", "space_group": "C2/m", "property": "orbital make-up of the electronic states", "method": {"name": "r²SCAN, with Löwdin's projections of the states", "program": "our DFT code", "known_error": "In our tests on 61 crystals, our DFT code and VASP agreed within 0.05 eV on a centre and 1 point on a share nine times in ten, but another choice of orbitals often changes a share by 10 to 60% of itself, and typically moves a centre by 0.1 eV, or by 0.3 for an early metal's d and 0.7 for a metal's p."}, "notes": ["Our DFT code projects the states on free atoms' orbitals, made orthogonal by Löwdin's method, and our own script averages over energy, so counts and shares are approximate.", "A shell's centre is the mean energy of the middle 80% of its filled states, over all its element's atoms, and its marks are the means around their 10% and 90% points. Its count includes its share of the bonds, so a formally empty shell has one too.", "What a shell has below the lowest energy that is counted, as in the 2s bands of N, O and F, is left out, so its count can be short.", "Energies are from the Fermi level, and states are counted down to −12 eV. A shell may have gaps between its marks, so its centre is a mean and needn't be a level. Weight in a distant band can pull a mark far out, and the centre too.", "Densities of states are of both spins, and are converged to about 5%, except beside narrow peaks and in dips. Those at the Fermi level are averaged over about 0.1 eV, so beside a steep edge they take in its tail.", "The rest of the states lies in shells that aren't named, such as most elements' outer s, or in no orbital, as between the atoms. Most metals' empty p shells aren't projected on, so their neighbours' counts and shares take in part of that weight.", "The d shells of Y and Sc are wide enough to take in part of the neighbours' states, so their weight in the filled states and at the Fermi level can be too high.", "These states are calculated without spin–orbit coupling, which would split Hf 5d."], "structure": {"cell": {"a": 14.07, "b": 3.229, "c": 6.471, "beta": 102.94}, "sites": [["Y", "2a", 0, 0, 0], ["Sc", "2c", 0, 0, 0.5], ["Sc", "4i", 0.3329, 0, 0.1672], ["Hf", "4i", 0.3331, 0, 0.6651], ["N", "4i", 0.1688, 0, 0.5801], ["N", "4i", 0.1717, 0, 0.0934], ["N", "4i", 0.4963, 0, 0.7353]], "relaxed_in": "r²SCAN", "starting_structure": "a calculated one from the Alexandria database"}, "values": {"filled_shells": {"Y 4d": {"electrons_per_atom": 1.6, "centre_eV": -4.18, "lower_mark_eV": -6.1, "upper_mark_eV": -1.3}, "Sc 3d": {"electrons_per_atom": 1.5, "centre_eV": -3.93, "lower_mark_eV": -5.9, "upper_mark_eV": -0.7}, "Hf 5d": {"electrons_per_atom": 2.2, "centre_eV": -4.68, "lower_mark_eV": -6.4, "upper_mark_eV": -1.3}, "N 2p": {"electrons_per_atom": 4.2, "centre_eV": -4.5, "lower_mark_eV": -6.1, "upper_mark_eV": -3.1}}, "states_at_the_fermi_level_per_eV_per_atom": 0.18, "mean_states_per_eV_per_atom_in_ranges_from_the_fermi_level": {"−1.5 to 0 eV": 0.11, "−0.3 to 0 eV": 0.17, "0 to 0.3 eV": 0.19, "0 to 1.5 eV": 0.28}, "shares_at_the_fermi_level_percent": {"Sc 3d": 41, "Hf 5d": 30, "N 2p": 17, "Y 4d": 10, "the rest": 3}, "states_at_the_fermi_level_per_eV_per_atom_of_its_element": {"Y 4d": 0.22, "Sc 3d": 0.3, "Hf 5d": 0.33, "N 2p": 0.061}}, "ground_state": {"method": "r²SCAN", "program": "our DFT code", "energy_above_hull_meV_per_atom": 38, "magnetic_order": "none"}, "notes_on_the_results": {"notes": ["Within 1.5 eV of the Fermi level the density of states, per eV and atom and averaged over about 0.1 eV, is highest (0.40) at the upper end of that range. Within 1.5 eV of the Fermi level it is lowest (0.039) at the lower end of that range."]}, "run_times": {"this_property": ["Our DFT code, r²SCAN single point with density of states (12 atoms, 726 k-points, 4,851-point k-mesh for the density of states): 76 s on 16 vCPUs (AMD EPYC)."]}}